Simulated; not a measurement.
{"material": "amorphous SiO₂/largely crystalline HfO₂ with an oxide layer of La", "family": "dipole layers between amorphous silica and largely crystalline hafnia", "design": {"dopant": "La", "codopant": null, "share": 50}, "added_cations_1e14_per_cm2": {"La": 7.26}, "method": "Learned potentials made this structure. NEP89 quenched the two films, and PET-MAD relaxed them, and then, with every mass set to 25 u, melted the middle of the stack at 5000 K, held it at 3200 K for 4.5 ps, cooled it to 1400 K in 9 ps and then to 100 K, and relaxed it. r²SCAN at 500 eV (PAW, Γ point, dipole correction) then relaxed it for up to 12 steps, towards 0.12 eV/Å. Atoms tagged 0 stayed where the potentials put them, and those tagged 2 moved as one body. The undoped stacks' and crystalline oxides' values were calculated beforehand in the DFT code, with the same PAW files. A threshold shift is the vacuum step of a blank, which is the same stack with a layer of HfO₂, less this stack's.", "check_against_measurements": "This method missed its check: for six elements, differences between mean shifts were 0.32 V off, where 0.25 was allowed and predicting no change gives 0.44. That supports a large change's direction, and not its size. The other quantities are unchecked.", "limits": "There is no silicon channel, gate metal or fixed charge, and the layer was put at the interface by hand. The potentials have no explicit long-range electrostatics. PET-MAD's energies favour large dipoles more than r²SCAN's do, so it probably exaggerates differences between layers. The slab's free faces can set its gap. The melt's height is fixed by an assumed volume for each oxide, which the added thickness mostly repeats.", "note": "This is one small glass. Its step scatters from glass to glass by 0.6 to 1.2 V, depending on the layer, so only the mean of many is a prediction. A state's shares are as the DFT code divides it among the atoms, and another division would give other shares.", "zero_of_the_shifts": "The blank only adds HfO₂ to HfO₂, which should shift nothing, yet its vacuum step lies 0.26 ± 0.05 V from that of the stack with no layer, for an unknown cause. So the zero of these shifts is unsure by about that much, and those from the blank were mostly more negative than the measured ones.", "threshold_shift_of_all_cells_V": {"mean": -0.573, "standard_error": 0.06, "cells": 127, "mean_from_the_stack_with_no_layer": -0.309}, "r2SCAN": {"vacuum_step_hafnia_less_silica_eV": 0.641, "slab_gap_eV": 3.667, "highest_filled_state_shares": {"O": 0.95, "Si": 0.0, "Hf": 0.04, "La": 0.0}, "lowest_empty_state_shares": {"O": 0.71, "Si": 0.23, "Hf": 0.01, "La": 0.05}, "threshold_shift_V": -1.415, "largest_force_left_eV_per_angstrom": 0.07, "dopants": {"La": {"effective_coordination_number": 4.66, "oxygen_bond_angstrom": 2.352, "share_of_its_oxygens_on_Si": 0.19, "share_of_its_oxygens_on_Hf": 0.84}}, "Si_O_Si_bridges": 45, "oxygens_on_one_Si": 6, "O_O_bonds": 0}, "structure_from_the_learned_potentials": {"cell_angstrom": [10.5, 10.5, 30.0], "elements": "O O O O O O Si O O O O Si O Si O O O O O O Si Si O O O Si O O Si Si O O Si O O O Si Si O O O Si O Si O Si O O O O O Si Si Si O O Si Si O Si O Si O Si O O O Si O O O Si O O O Hf O O O Hf Hf Hf O O O Hf Hf O O O O O O O O O O O Hf O O Hf O Hf O Hf O O Hf Hf O O Hf O O Hf Hf Hf O O O O O Hf Hf Hf O O O O O O Hf O O O Hf Hf O O Hf Hf O O O La La O La La La O O O O O O O La O O La La O", "tags": "10001101011011010100010001101011110100110100101110011000110110110010001012112222121121221212222111111221211221212112211222212111121221121112221211111111111111111111", "positions_angstrom": [[9.992, 9.652, 12.463], [0.661, 9.747, 8.398], [6.392, 0.08, 6.133], [7.056, 6.276, 8.023], [9.998, 1.668, 11.988], [6.634, 4.446, 10.014], [3.548, 4.322, 8.644], [2.305, 9.253, 15.777], [1.014, 5.761, 5.775], [2.395, 8.161, 9.878], [1.557, 0.352, 13.384], [2.032, 4.522, 6.074], [7.097, 5.816, 12.275], [6.574, 9.334, 10.138], [0.21, 8.219, 6.28], [8.659, 2.086, 9.708], [8.786, 9.761, 7.122], [3.524, 5.577, 9.713], [6.623, 9.384, 8.547], [3.448, 2.837, 9.292], [7.683, 5.137, 8.953], [4.318, 3.146, 13.037], [4.848, 4.446, 7.675], [6.923, 8.059, 6.197], [3.56, 4.6, 5.422], [10.243, 6.488, 9.742], [0.721, 6.456, 16.153], [0.083, 6.417, 8.186], [1.834, 9.689, 9.536], [8.781, 2.547, 8.147], [6.192, 7.957, 10.949], [2.993, 6.732, 12.083], [5.73, 0.786, 12.031], [4.402, 1.754, 12.145], [0.452, 0.403, 6.019], [3.15, 4.184, 12.614], [10.4, 6.648, 6.576], [6.131, 1.59, 6.7], [1.06, 5.919, 10.477], [8.295, 7.933, 12.452], [1.228, 3.154, 5.625], [2.613, 5.574, 13.274], [7.602, 1.926, 7.259], [0.953, 1.858, 6.586], [10.06, 7.974, 10.381], [5.069, 4.354, 6.068], [8.82, 5.763, 9.969], [5.552, 10.468, 10.643], [5.74, 3.783, 12.565], [2.431, 1.623, 7.195], [10.278, 2.245, 7.64], [0.535, 0.402, 12.19], [8.583, 2.111, 11.321], [3.51, 1.493, 8.388], [5.62, 2.829, 5.748], [5.017, 1.381, 7.854], [6.74, 7.377, 12.408], [6.877, 4.394, 11.633], [8.871, 6.285, 6.09], [2.542, 6.623, 10.506], [1.183, 10.45, 10.794], [7.275, 6.494, 6.431], [8.335, 3.649, 11.862], [9.131, 8.796, 11.393], [2.263, 4.556, 7.686], [8.531, 4.134, 8.015], [8.111, 9.72, 10.568], [10.399, 9.663, 6.952], [6.222, 5.468, 5.676], [3.064, 0.186, 9.197], [6.093, 7.707, 13.804], [7.186, 9.444, 7.012], [5.897, 6.809, 18.844], [4.093, 10.37, 24.566], [7.528, 8.246, 16.552], [9.584, 8.12, 20.398], [9.33, 2.724, 22.564], [7.59, 7.93, 24.52], [7.596, 10.373, 24.569], [5.841, 3.971, 24.148], [5.712, 2.16, 20.073], [7.592, 1.313, 23.043], [9.187, 2.996, 15.368], [7.532, 1.637, 20.884], [4.091, 2.677, 24.515], [2.469, 5.67, 16.836], [4.096, 6.558, 23.042], [9.343, 0.194, 22.755], [2.437, 7.526, 18.074], [4.09, 5.121, 24.574], [6.15, 9.807, 19.786], [2.336, 2.717, 22.563], [0.596, 5.117, 24.578], [9.338, 7.971, 22.563], [5.845, 0.194, 22.751], [4.176, 3.196, 18.936], [7.246, 1.422, 11.911], [7.866, 4.588, 17.635], [9.386, 1.528, 20.173], [7.682, 7.124, 20.908], [9.295, 7.057, 18.713], [5.845, 9.222, 24.141], [5.839, 2.721, 22.56], [5.733, 8.068, 20.418], [7.591, 5.122, 24.578], [4.729, 5.208, 19.295], [9.745, 8.503, 14.928], [0.586, 2.675, 24.519], [9.34, 3.972, 24.153], [2.476, 10.388, 20.526], [5.844, 5.442, 22.758], [7.475, 0.739, 15.981], [7.593, 6.561, 23.048], [4.181, 6.44, 20.888], [8.533, 6.052, 15.347], [2.346, 9.219, 24.141], [0.597, 6.555, 23.046], [1.642, 9.351, 17.656], [0.786, 1.138, 20.922], [2.352, 7.966, 22.556], [7.585, 2.679, 24.521], [4.1, 7.928, 24.514], [9.344, 5.445, 22.766], [2.32, 7.182, 20.134], [4.093, 1.308, 23.041], [4.438, 2.887, 16.825], [0.519, 6.618, 20.931], [3.982, 1.265, 20.876], [9.078, 9.958, 19.975], [0.601, 7.926, 24.513], [4.462, 5.28, 17.241], [2.344, 5.439, 22.756], [9.344, 9.224, 24.146], [2.561, 5.327, 19.185], [3.7, 8.813, 20.303], [0.594, 10.366, 24.572], [7.822, 2.673, 16.753], [9.454, 7.398, 16.659], [2.179, 0.531, 18.675], [2.341, 0.191, 22.752], [0.592, 1.307, 23.045], [2.342, 3.971, 24.148], [10.159, 3.409, 19.834], [5.845, 7.97, 22.556], [4.077, 1.01, 16.595], [1.862, 3.048, 19.459], [1.159, 8.133, 14.156], [8.909, 1.648, 18.268], [9.574, 4.609, 14.077], [7.56, 10.129, 18.056], [7.706, 9.568, 14.557], [6.202, 4.137, 20.155], [3.154, 5.976, 14.758], [6.137, 3.544, 15.955], [1.01, 5.701, 13.353], [4.057, 2.723, 14.549], [1.105, 8.891, 19.93], [5.721, 10.408, 13.353], [3.673, 0.34, 14.612], [2.38, 3.703, 16.944], [10.259, 9.186, 17.386], [8.433, 4.995, 19.714], [6.425, 6.006, 16.206], [6.221, 1.905, 18.181]]}, "structure_after_r2SCAN": {"cell_angstrom": [10.5, 10.5, 30.0], "elements": "O O O O O O Si O O O O Si O Si O O O O O O Si Si O O O Si O O Si Si O O Si O O O Si Si O O O Si O Si O Si O O O O O Si Si Si O O Si Si O Si O Si O Si O O O Si O O O Si O O O Hf O O O Hf Hf Hf O O O Hf Hf O O O O O O O O O O O Hf O O Hf O Hf O Hf O O Hf Hf O O Hf O O Hf Hf Hf O O O O O Hf Hf Hf O O O O O O Hf O O O Hf Hf O O Hf Hf O O O La La O La La La O O O O O O O La O O La La O", "tags": "10001101011011010100010001101011110100110100101110011000110110110010001012112222121121221212222111111221211221212112211222212111121221121112221211111111111111111111", "positions_angstrom": [[10.003, 9.697, 12.43], [0.661, 9.747, 8.398], [6.392, 0.08, 6.133], [7.056, 6.276, 8.023], [10.004, 1.714, 11.953], [6.627, 4.444, 9.996], [3.548, 4.322, 8.644], [2.266, 9.39, 15.756], [1.014, 5.761, 5.775], [2.388, 8.169, 9.834], [1.567, 0.441, 13.346], [2.032, 4.522, 6.074], [7.097, 5.904, 12.175], [6.575, 9.408, 10.143], [0.21, 8.219, 6.28], [8.644, 2.107, 9.705], [8.786, 9.761, 7.122], [3.529, 5.594, 9.684], [6.623, 9.384, 8.547], [3.448, 2.837, 9.292], [7.683, 5.137, 8.953], [4.332, 3.239, 13.031], [4.848, 4.446, 7.675], [6.923, 8.059, 6.197], [3.56, 4.6, 5.422], [10.244, 6.501, 9.748], [0.65, 6.523, 16.088], [0.083, 6.417, 8.186], [1.831, 9.697, 9.536], [8.781, 2.547, 8.147], [6.157, 8.06, 10.967], [3.027, 6.801, 12.033], [5.718, 0.86, 12.015], [4.421, 1.86, 12.12], [0.452, 0.403, 6.019], [3.166, 4.275, 12.592], [10.4, 6.648, 6.576], [6.131, 1.59, 6.7], [1.07, 5.929, 10.454], [8.264, 8.015, 12.444], [1.228, 3.154, 5.625], [2.624, 5.673, 13.24], [7.602, 1.926, 7.259], [0.953, 1.858, 6.586], [10.039, 7.987, 10.376], [5.069, 4.354, 6.068], [8.824, 5.767, 9.956], [5.58, 10.59, 10.591], [5.762, 3.87, 12.582], [2.431, 1.623, 7.195], [10.278, 2.245, 7.64], [0.536, 0.451, 12.164], [8.58, 2.164, 11.325], [3.51, 1.493, 8.388], [5.62, 2.829, 5.748], [5.017, 1.381, 7.854], [6.717, 7.441, 12.412], [6.884, 4.45, 11.62], [8.871, 6.285, 6.09], [2.547, 6.645, 10.481], [1.178, 10.479, 10.77], [7.275, 6.494, 6.431], [8.341, 3.705, 11.848], [9.126, 8.84, 11.384], [2.263, 4.556, 7.686], [8.531, 4.134, 8.015], [8.126, 9.772, 10.54], [10.399, 9.663, 6.952], [6.222, 5.468, 5.676], [3.064, 0.186, 9.197], [6.076, 7.711, 13.82], [7.186, 9.444, 7.012], [5.778, 6.96, 18.761], [4.006, 10.568, 24.5], [7.492, 8.398, 16.468], [9.494, 8.292, 20.354], [9.242, 2.921, 22.499], [7.502, 8.128, 24.455], [7.508, 10.571, 24.503], [5.754, 4.169, 24.083], [5.622, 2.336, 20.016], [7.505, 1.51, 22.978], [9.237, 3.111, 15.384], [7.431, 1.798, 20.809], [4.004, 2.875, 24.45], [2.415, 5.797, 16.813], [4.008, 6.755, 22.977], [9.255, 0.391, 22.689], [2.359, 7.686, 17.994], [4.003, 5.318, 24.508], [6.07, 9.938, 19.671], [2.248, 2.915, 22.498], [0.509, 5.315, 24.513], [9.25, 8.169, 22.497], [5.757, 0.392, 22.686], [4.08, 3.34, 18.898], [7.257, 1.465, 11.94], [7.862, 4.738, 17.594], [9.303, 1.699, 20.157], [7.594, 7.311, 20.838], [9.203, 7.247, 18.657], [5.758, 9.42, 24.075], [5.751, 2.918, 22.495], [5.636, 8.228, 20.342], [7.504, 5.32, 24.512], [4.636, 5.359, 19.244], [9.725, 8.579, 14.866], [0.499, 2.873, 24.453], [9.252, 4.17, 24.087], [2.4, 10.57, 20.486], [5.757, 5.639, 22.693], [7.432, 0.898, 15.917], [7.505, 6.758, 22.983], [4.077, 6.589, 20.813], [8.471, 6.162, 15.303], [2.259, 9.417, 24.076], [0.509, 6.752, 22.98], [1.55, 9.514, 17.633], [0.706, 1.309, 20.848], [2.264, 8.164, 22.491], [7.498, 2.877, 24.456], [4.012, 8.126, 24.448], [9.257, 5.643, 22.7], [2.228, 7.343, 20.055], [4.005, 1.506, 22.975], [4.489, 3.032, 16.8], [0.429, 6.809, 20.861], [3.926, 1.403, 20.81], [9.028, 10.133, 19.924], [0.514, 8.123, 24.447], [4.409, 5.356, 17.171], [2.257, 5.637, 22.69], [9.256, 9.422, 24.08], [2.454, 5.483, 19.052], [3.609, 8.974, 20.236], [0.507, 10.564, 24.506], [7.817, 2.845, 16.729], [9.399, 7.508, 16.609], [2.102, 0.697, 18.611], [2.253, 0.389, 22.687], [0.504, 1.505, 22.98], [2.255, 4.169, 24.083], [10.053, 3.578, 19.769], [5.758, 8.168, 22.491], [4.027, 1.164, 16.598], [1.7, 3.156, 19.137], [1.17, 8.222, 14.154], [8.861, 1.794, 18.229], [9.598, 4.733, 14.1], [7.547, 10.279, 18.005], [7.712, 9.716, 14.524], [6.116, 4.31, 20.08], [3.142, 6.124, 14.712], [6.152, 3.713, 15.87], [1.024, 5.8, 13.273], [4.065, 2.836, 14.541], [1.036, 9.063, 19.836], [5.672, 10.434, 13.3], [3.65, 0.449, 14.64], [2.3, 3.833, 16.848], [10.182, 9.329, 17.293], [8.357, 5.18, 19.692], [6.336, 6.199, 16.12], [6.156, 2.134, 18.096]]}, "run_times": ["melt and quench of 2 cells with the learned potential PET-MAD, 64 runs (164 atoms): 2,375 to 5,383 s each on 4 vCPUs (AMD EPYC, Intel Xeon).", "r²SCAN relaxation, 128 runs (164 atoms): 133 to 978 s each on 16 vCPUs (AMD EPYC, Intel Xeon).", "HSE06 single point, 4 runs (164 atoms): 462 to 799 s each on 16 vCPUs (AMD EPYC, Intel Xeon)."]}